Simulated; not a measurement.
{"formula": "Na2U2ZrS6", "space_group": "C2/m", "property": "electric field gradients and quadrupole couplings", "method": {"name": "r²SCAN", "program": "dft", "known_error": "In our tests on 74 crystals, none a known magnet or with a U, 83 quadrupole couplings lay typically 10% from the measured ones, but small ones can be far off, and in four salts with nearly degenerate d orbitals Fe's Mössbauer splittings were mostly 1.6 to 3 times too large."}, "notes": ["The gradients are for atoms at rest. Vzz is the tensor's principal value of largest size. A coupling is the size of eQVzz/h, for the isotope's tabulated quadrupole moment Q (Stone, IAEA, INDC(NDS)-0833, 2021). A site's number counts its element's sites in the structure's order.", "Spin–orbit coupling is left out, which can move the gradients at and beside U. In our tests it moved some heavy elements' by next to nothing, and Bi's in Bi₂Se₃ by over half.", "The gradients are those of the magnetic state, whose order, uneven filling of the orbitals or slight distortion can give a site a gradient or an asymmetry that the structure's symmetry forbids. Where it makes a site's atoms differ, the largest is given. An NQR line leaves out the hyperfine field of that order, which would split it.", "The remaining notes are on the crystal's structure and ground state.", "A partly filled 5f shell has several states in r²SCAN, and a calculation can end in one that is up to 0.1 eV per atom above the lowest, with another gap and another ranking of the magnetic orders.", "The ground state's moments on uranium are the spins alone, without the orbital moments that spin–orbit coupling brings. The real moments on uranium, and their order, may be quite different, or they may vanish.", "r²SCAN puts the filled 5f levels of uranium too high and the empty ones too low, which can close a gap, and then makes its magnetic order unreliable.", "r²SCAN can give a metal moments that are too large, or that the real one lacks, and can choose the wrong order."], "caution": "Some of these results are doubtful; see the notes after them.", "values": {"sites": {"Na": {"Vzz_1e21_V_per_m2": -0.27, "asymmetry": 0.14, "Vzz_axis": "at 20° to its shortest bond (to S)", "isotope": "23Na", "quadrupole_coupling_size_MHz": 0.687, "highest_NQR_line_MHz": 0.345}, "U": {"Vzz_1e21_V_per_m2": null}, "Zr": {"Vzz_1e21_V_per_m2": -2.49, "asymmetry": 0.09, "isotope": "91Zr", "quadrupole_coupling_size_MHz": 10.6, "highest_NQR_line_MHz": 3.18}, "S1": {"Vzz_1e21_V_per_m2": 0.85, "asymmetry": 0.48, "isotope": "33S", "quadrupole_coupling_size_MHz": 1.43, "highest_NQR_line_MHz": 0.742}, "S2": {"Vzz_1e21_V_per_m2": 2.29, "asymmetry": 0.56, "isotope": "33S", "quadrupole_coupling_size_MHz": 3.85, "highest_NQR_line_MHz": 2.02}}}, "structure": {"cell": {"a": 6.88, "b": 11.745, "c": 7.065, "beta": 108.55}, "sites": [["Na", "4g", 0, 0.1678, 0], ["U", "4h", 0, 0.3353, 0.5], ["Zr", "2c", 0, 0, 0.5], ["S", "4i", 0.2353, 0, 0.2757], ["S", "8j", 0.2306, 0.1596, 0.7232]], "relaxed_in": "r²SCAN", "starting_structure": "a calculated one from the Alexandria database"}, "ground_state": {"method": "r²SCAN", "program": "dft", "energy_above_hull_meV_per_atom": 43, "magnetic_order": "ferromagnetic", "kind_of_order_is_decided_in_this_method": false}, "notes_on_the_results": {"notes": ["In 10²¹ V/m², Vzz comes out as +13.7 (asymmetry 0.01) at U. That isn't given as a value, since the f shell may be partly filled, and this calculation can't be relied on for which of its orbitals are filled.", "At Zr, S1 and S2, a coarser mesh of k-points may change the gradient by up to a quarter, or by 0.04 × 10²¹ V/m² where it is small.", "The remaining notes are on the crystal's structure and ground state.", "The magnetic order is undecided, since an order that lay near or below parallel spins in rougher runs has no final run on this structure.", "The ground state's bands, in r²SCAN, touch or overlap only slightly, and that functional can close a real gap."]}, "run_times": {"this_property": ["r²SCAN single point with electric field gradients, with its SCF unconverged, 2 runs (22 atoms, spin-polarised): 6.0 min (192 k-points) and 11 min (384 k-points) on 16 vCPUs (AMD EPYC).", "r²SCAN single point with electric field gradients, 2 runs (22 atoms, spin-polarised): 8.4 min (192 k-points) and 34 min (384 k-points) on 32 vCPUs.", "Together these used 27 vCPU-hours."]}}